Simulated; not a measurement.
{"formula": "BiSe2", "space_group": "C2/m", "property": "relaxed structure and formation energy", "method": {"name": "r²SCAN+rVV10", "program": "dft", "known_error": "On compounds with a large volume per atom in our tests, it missed measured formation enthalpies by 0.06 eV per atom and volumes by 1.7% on average. Its competing phases and elements may have used any of our builds. Put on one zero, their energies agreed within 0.13 meV per atom in nine of ten, but about one magnetic run in fifty ended in another state."}, "notes": ["A learned potential took the relaxation's first steps, and DFT finished it. No distortion of lower symmetry was looked for, except any that an order of spins or orbitals brings, so the crystal may be unstable against one.", "The values with spin–orbit coupling rest on a further run, with no atom moved. All the others leave it out. In our tests on four compounds of Pb, formation energies lay 0.12 eV per atom below measured enthalpies on average without the coupling, and 0.03 below with it.", "The hull is built from a list of measured and predicted phases of these elements, in the same method. Most of those were relaxed by a learned potential and then loosely by DFT, which in a few left the potential's cell as it was.", "Without spin–orbit coupling, which lowers free atoms of Tl, Pb, Bi and Po, the cohesive energy is too high.", "A label such as Se1 counts that element's sites, in the structure's order.", "A crystal with this formula and space group has been made, but this one began from another, predicted structure, and needn't have the same arrangement of atoms.", "The formation energy is relative to rhombohedral Bi and trigonal Se.", "Its two gaps alone don't show whether spin–orbit coupling has inverted the bands.", "Without spin–orbit coupling, the gap in r²SCAN+rVV10 of a compound of Pb, Bi or Po can be far wider than the real one, as it is in PbTe and Bi₂Te₃.", "With spin–orbit coupling a gap in r²SCAN+rVV10 is usually too narrow, unless the bands are inverted, so it needn't be nearer the real one than the gap without."], "caution": "Some of these results are doubtful; see the notes after them.", "values": {"formation_energy_eV_per_atom": -0.289, "energy_above_hull_meV_per_atom": 76, "cohesive_energy_eV_per_atom": 2.94, "band_gap_eV": 0.58, "gap_is_direct": false, "least_direct_gap_eV": 0.76, "density_g_per_cm3": 7.1, "volume_Å3_per_atom": 28.61, "magnetic_order": "none", "formation_energy_with_spin_orbit_eV_per_atom": -0.201, "band_gap_with_spin_orbit_eV": 0.41, "least_direct_gap_with_spin_orbit_eV": 0.47, "dimensions_of_bonding": 3, "is_polar": false, "nearest_neighbours_Å": {"Se–Se": 2.33, "Bi–Se": 2.88}, "neighbours": {"Bi": "7 Se at 2.88 to 3.17 Å", "Se1": "4 Bi (2 at 2.88, 1 at 2.97 and 1 at 3.17 Å)", "Se2": "1 Se at 2.33 Å and 3 Bi (1 at 3.05 and 2 at 3.09 Å)"}, "lowest_mixture_of_other_formulas": [{"formula": "Bi2Se3", "space_group": "R-3m", "share_of_atoms": 0.833, "formation_energy_eV_per_atom": -0.439, "structure_is_from": "the Materials Project"}, {"formula": "Se", "share_of_atoms": 0.167}], "energy_above_that_mixture_meV_per_atom": 76}, "structure": {"cell": {"a": 9.819, "b": 4.335, "c": 8.095, "beta": 94.78}, "sites": [["Bi", "4i", 0.1917, 0, 0.2197], ["Se", "4i", 0.1305, 0, 0.8544], ["Se", "4i", 0.3869, 0, 0.5338]], "relaxed_in": "r²SCAN+rVV10", "before_relaxation": {"source": "a calculated one from the Alexandria database", "space_group": "C2/m", "cell": {"a": 9.826, "b": 4.462, "c": 8.171, "beta": 94.24}, "sites": [["Bi", "4i", 0.1898, 0, 0.2203], ["Se", "4i", 0.1334, 0, 0.8551], ["Se", "4i", 0.3855, 0, 0.5354]]}}, "notes_on_the_results": {"notes": ["With a gap as narrow as this crystal's, r²SCAN+rVV10 can put the wrong valley lowest, as it does in Ge.", "Through its 7 Se, Bi shares edges with 7 Bi, and corners with 4 Bi.", "Another structure of this formula, one from the Materials Project in space group C2/m too but with its atoms arranged differently, lies 61 meV per atom below the crystal. That structure has a formation energy of −0.350 eV per atom and 27.8 Å³ per atom, and is listed with 12 atoms in its primitive cell. On its own mesh of k-points, that structure's gap is 1.1 eV in r²SCAN+rVV10.", "No moments survive from a start with parallel spins.", "The band gap is indirect, from a point near k = (0.98, 0.12, −0.49) to a point near k = (0.01, 0.44, −0.5). The least direct gap lies at a point near k = (1.01, 0, −0.39). Here k is in the reciprocal axes of the conventional cell."]}, "run_times": {"relaxation_and_ground_state": ["The learned potential PET-MAD, first guess at the structure, which DFT may not use (6 atoms): 10 s on 4 vCPUs (AMD EPYC).", "r²SCAN+rVV10 single point, 3 runs (6 atoms): from 10 s (72 k-points) to 16 s (240 k-points) on 4 vCPUs (AMD EPYC), summing to 41 s.", "r²SCAN+rVV10 relaxation (6 atoms, 108 k-points, 11 steps): 21 s on 16 vCPUs (Intel Xeon).", "r²SCAN+rVV10 single point with band energies (6 atoms, 144 k-points, bands at 219 k-points): 12 s on 16 vCPUs (AMD EPYC).", "r²SCAN+rVV10 single point with band energies, 4 runs (6 atoms, 144 k-points): from 8 s (bands at 11 k-points) to 13 s (bands at 52 k-points) on 4 vCPUs (AMD EPYC), summing to 45 s.", "r²SCAN+rVV10+SOC single point with band energies, 2 runs (6 atoms, 72 k-points): 10 s (bands at 14 k-points) and 13 s (with a search for the band edges over many further k-points) on 16 vCPUs (AMD EPYC).", "Together these used 21 vCPU-minutes."]}}